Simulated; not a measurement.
{"series": "Wet etching by H₃PO₄, with 4 further water molecules: Si(OH)₃ bound to SiH₃ through a bridge", "what_changes": "the bridge", "about": "These values are gathered from the members' own records, and the series may have further members that aren't given here. A pair of members is compared in the methods that have both. The methods disagree on it if two put it in opposite orders, each by more than any stated margin, and it's otherwise too close to tell if one is within that margin. Signs are counted likewise. A percentage is null where the mean size is within the margin. Agreement between methods doesn't show that they're right.", "quantities": [{"quantity": "the free-energy barrier at 25 °C, in kJ/mol, as the largest rise from the separate reactants, their complex or an intermediate", "methods_and_checks": ["Each cluster is a free molecule, whose name gives the bond that breaks after a dash, or as atoms 1 and 2 of its SMILES, and one step's rate isn't a film's etch rate. The functionals' values are def2-TZVPD single points by PySCF 2.15.1, in SMD water unless another continuum is named, on B3LYP-D4's structures, which a learned potential proposed, and with B3LYP-D4's vibrations. Any CCSD(T) is Psi4 1.11's DLPNO, with MP2's correction to the basis limit and ωB97M-V's solvation. The separate reactants are the cluster alone, and the etchant with its waters, each at 1 mol/L but for water, which is pure. Every method's barrier is along the path whose top is the lowest found by ωB97M-V, though it may start from a minimum beside that path, and every method's highest free energy is on that same path, which needn't be the lowest by the other methods. These calculations missed their check against measurements. ωB97M-V's barriers are 13 kJ/mol (17%) off on average for molecules in water, and order 49 of 53 clearly different pairs rightly, but its differences are about as far off as the measured ones are large. Against films' etch rates it's 27 kJ/mol (30%) off for Si, Ge and their compounds, and 44 (54%) too low for metals' oxides. It orders only 24 of 35 clear pairs of films rightly, and wrongly makes nitride faster than silica in dilute HF, and Ge slower than Si in H₂O₂."], "members": [{"member": "Si(OH)₃–OSiH₃", "note": "Associative.", "ωB97M-V": 72.1, "PBE0-D3(BJ)": 62.1, "r²SCAN-D4": 56.9, "LC-ωPBE-D3(BJ)": 64.7, "ωB97M-V in C-PCM": 75.9}, {"member": "Si(OH)₃–NHSiH₃", "note": "Associative.", "ωB97M-V": 38.5, "PBE0-D3(BJ)": 39.7, "r²SCAN-D4": 35.8, "LC-ωPBE-D3(BJ)": 40.2, "ωB97M-V in C-PCM": 37.0}], "agreement": {"margin": 4.0, "all methods": {"on_each_member's_sign": {"agree": 2, "disagree": 0}, "on_each_pair's_order": {"agree": 1, "disagree": 0}}, "PBE0-D3(BJ) against ωB97M-V": {"on_each_member's_sign": {"agree": 2, "disagree": 0}, "on_each_pair's_order": {"agree": 1, "disagree": 0}, "mean_difference": -4.4, "mean_absolute_difference_as_percent_of_the_mean_size": 10.1, "mean_absolute_difference_in_changes_between_members_as_percent_of_their_mean_size": 33.3}, "r²SCAN-D4 against ωB97M-V": {"on_each_member's_sign": {"agree": 2, "disagree": 0}, "on_each_pair's_order": {"agree": 1, "disagree": 0}, "mean_difference": -8.95, "mean_absolute_difference_as_percent_of_the_mean_size": 16.2, "mean_absolute_difference_in_changes_between_members_as_percent_of_their_mean_size": 37.2}, "LC-ωPBE-D3(BJ) against ωB97M-V": {"on_each_member's_sign": {"agree": 2, "disagree": 0}, "on_each_pair's_order": {"agree": 1, "disagree": 0}, "mean_difference": -2.85, "mean_absolute_difference_as_percent_of_the_mean_size": 8.2, "mean_absolute_difference_in_changes_between_members_as_percent_of_their_mean_size": 27.1}, "ωB97M-V in C-PCM against ωB97M-V": {"on_each_member's_sign": {"agree": 2, "disagree": 0}, "on_each_pair's_order": {"agree": 1, "disagree": 0}, "mean_difference": 1.15, "mean_absolute_difference_as_percent_of_the_mean_size": 4.8, "mean_absolute_difference_in_changes_between_members_as_percent_of_their_mean_size": 15.8}}}, {"quantity": "the path's highest free energy above the separate reactants at 25 °C, in kJ/mol", "methods_and_checks": ["Each cluster is a free molecule, whose name gives the bond that breaks after a dash, or as atoms 1 and 2 of its SMILES, and one step's rate isn't a film's etch rate. The functionals' values are def2-TZVPD single points by PySCF 2.15.1, in SMD water unless another continuum is named, on B3LYP-D4's structures, which a learned potential proposed, and with B3LYP-D4's vibrations. Any CCSD(T) is Psi4 1.11's DLPNO, with MP2's correction to the basis limit and ωB97M-V's solvation. The separate reactants are the cluster alone, and the etchant with its waters, each at 1 mol/L but for water, which is pure. Every method's barrier is along the path whose top is the lowest found by ωB97M-V, though it may start from a minimum beside that path, and every method's highest free energy is on that same path, which needn't be the lowest by the other methods. These calculations missed their check against measurements. ωB97M-V's barriers are 13 kJ/mol (17%) off on average for molecules in water, and order 49 of 53 clearly different pairs rightly, but its differences are about as far off as the measured ones are large. Against films' etch rates it's 27 kJ/mol (30%) off for Si, Ge and their compounds, and 44 (54%) too low for metals' oxides. It orders only 24 of 35 clear pairs of films rightly, and wrongly makes nitride faster than silica in dilute HF, and Ge slower than Si in H₂O₂."], "members": [{"member": "Si(OH)₃–OSiH₃", "ωB97M-V": 72.1, "PBE0-D3(BJ)": 62.1, "r²SCAN-D4": 56.9, "LC-ωPBE-D3(BJ)": 64.7, "ωB97M-V in C-PCM": 75.9}, {"member": "Si(OH)₃–NHSiH₃", "ωB97M-V": 38.5, "PBE0-D3(BJ)": 39.7, "r²SCAN-D4": 35.8, "LC-ωPBE-D3(BJ)": 40.2, "ωB97M-V in C-PCM": 37.0}], "agreement": {"margin": 4.0, "all methods": {"on_each_member's_sign": {"agree": 2, "disagree": 0}, "on_each_pair's_order": {"agree": 1, "disagree": 0}}, "PBE0-D3(BJ) against ωB97M-V": {"on_each_member's_sign": {"agree": 2, "disagree": 0}, "on_each_pair's_order": {"agree": 1, "disagree": 0}, "mean_difference": -4.4, "mean_absolute_difference_as_percent_of_the_mean_size": 10.1, "mean_absolute_difference_in_changes_between_members_as_percent_of_their_mean_size": 33.3}, "r²SCAN-D4 against ωB97M-V": {"on_each_member's_sign": {"agree": 2, "disagree": 0}, "on_each_pair's_order": {"agree": 1, "disagree": 0}, "mean_difference": -8.95, "mean_absolute_difference_as_percent_of_the_mean_size": 16.2, "mean_absolute_difference_in_changes_between_members_as_percent_of_their_mean_size": 37.2}, "LC-ωPBE-D3(BJ) against ωB97M-V": {"on_each_member's_sign": {"agree": 2, "disagree": 0}, "on_each_pair's_order": {"agree": 1, "disagree": 0}, "mean_difference": -2.85, "mean_absolute_difference_as_percent_of_the_mean_size": 8.2, "mean_absolute_difference_in_changes_between_members_as_percent_of_their_mean_size": 27.1}, "ωB97M-V in C-PCM against ωB97M-V": {"on_each_member's_sign": {"agree": 2, "disagree": 0}, "on_each_pair's_order": {"agree": 1, "disagree": 0}, "mean_difference": 1.15, "mean_absolute_difference_as_percent_of_the_mean_size": 4.8, "mean_absolute_difference_in_changes_between_members_as_percent_of_their_mean_size": 15.8}}}, {"quantity": "the free energy of the whole reaction with the neutral reagent, between separate molecules with no explicit water at 25 °C, in kJ/mol", "methods_and_checks": ["Each cluster is a free molecule, whose name gives the bond that breaks after a dash, or as atoms 1 and 2 of its SMILES, and one step's rate isn't a film's etch rate. The functionals' values are def2-TZVPD single points by PySCF 2.15.1, in SMD water unless another continuum is named, on B3LYP-D4's structures, which a learned potential proposed, and with B3LYP-D4's vibrations. Any CCSD(T) is Psi4 1.11's DLPNO, with MP2's correction to the basis limit and ωB97M-V's solvation. The separate reactants are the cluster alone, and the etchant with its waters, each at 1 mol/L but for water, which is pure.", "Against eight measured equilibria, ωB97M-V's net reactions are 28 kJ/mol (109%) too favourable for the four in which HF replaces a borate's OH, and 6 (47%) off on average for the rest."], "members": [{"member": "Si(OH)₃–OSiH₃", "ωB97M-V": 12.1, "PBE0-D3(BJ)": 12.0, "r²SCAN-D4": 12.3, "LC-ωPBE-D3(BJ)": 12.2, "CCSD(T)": 12.9, "ωB97M-V in C-PCM": 11.0}, {"member": "Si(OH)₃–NHSiH₃", "ωB97M-V": -30.0, "PBE0-D3(BJ)": -28.2, "r²SCAN-D4": -32.0, "LC-ωPBE-D3(BJ)": -28.0, "CCSD(T)": -30.6, "ωB97M-V in C-PCM": -35.9}], "agreement": {"margin": 4.0, "all methods": {"on_each_member's_sign": {"agree": 2, "disagree": 0}, "on_each_pair's_order": {"agree": 1, "disagree": 0}}, "PBE0-D3(BJ) against ωB97M-V": {"on_each_member's_sign": {"agree": 2, "disagree": 0}, "on_each_pair's_order": {"agree": 1, "disagree": 0}, "mean_difference": 0.85, "mean_absolute_difference_as_percent_of_the_mean_size": 4.5, "mean_absolute_difference_in_changes_between_members_as_percent_of_their_mean_size": 4.5}, "r²SCAN-D4 against ωB97M-V": {"on_each_member's_sign": {"agree": 2, "disagree": 0}, "on_each_pair's_order": {"agree": 1, "disagree": 0}, "mean_difference": -0.9, "mean_absolute_difference_as_percent_of_the_mean_size": 5.2, "mean_absolute_difference_in_changes_between_members_as_percent_of_their_mean_size": 5.2}, "LC-ωPBE-D3(BJ) against ωB97M-V": {"on_each_member's_sign": {"agree": 2, "disagree": 0}, "on_each_pair's_order": {"agree": 1, "disagree": 0}, "mean_difference": 1.05, "mean_absolute_difference_as_percent_of_the_mean_size": 5.0, "mean_absolute_difference_in_changes_between_members_as_percent_of_their_mean_size": 4.5}, "CCSD(T) against ωB97M-V": {"on_each_member's_sign": {"agree": 2, "disagree": 0}, "on_each_pair's_order": {"agree": 1, "disagree": 0}, "mean_difference": 0.1, "mean_absolute_difference_as_percent_of_the_mean_size": 3.3, "mean_absolute_difference_in_changes_between_members_as_percent_of_their_mean_size": 3.3}, "ωB97M-V in C-PCM against ωB97M-V": {"on_each_member's_sign": {"agree": 2, "disagree": 0}, "on_each_pair's_order": {"agree": 1, "disagree": 0}, "mean_difference": -3.5, "mean_absolute_difference_as_percent_of_the_mean_size": 16.6, "mean_absolute_difference_in_changes_between_members_as_percent_of_their_mean_size": 11.4}}}]}